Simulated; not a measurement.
{"formula": "LiTl2PuBr6", "space_group": "P2_1/c", "property": "orbital make-up of the electronic states", "method": {"name": "r²SCAN+U (U = 1 eV on Pu), with Löwdin's projections of the states", "program": "dft", "known_error": "We haven't tested it with a U on an f shell, and without a U another choice of orbitals often changes a share by 10 to 60% of itself, and typically moves a centre by 0.1 eV, or by 0.3 for an early metal's d and 0.7 for a metal's p."}, "notes": ["The DFT code projects the states on free atoms' orbitals, made orthogonal by Löwdin's method, and our own script averages over energy, so counts and shares are approximate.", "A shell's centre is the mean energy of the middle 80% of its filled states, over all its element's atoms, and its marks are the means around their 10% and 90% points. Its count includes its share of the bonds, so a formally empty shell has one too.", "Energies are from the valence-band top, and states are counted down to −12 eV, or −17 for Tl 6s, Tl 6p, Pu 6d and Br 4p. A shell may have gaps between its marks, so its centre is a mean and needn't be a level. Weight in a distant band can pull a mark far out, and the centre too.", "The U lowers the filled states of the shell that it acts on and raises the empty ones, so these figures depend on its size.", "In reality the 5f states of Pu are much changed by spin–orbit coupling and by correlation, which are left out, so their figures are only a rough guide.", "The shares of the highest filled and the lowest empty state are means over any states that are degenerate with them. Those within 0.3 eV can differ, since a flatter band nearby can outweigh that state.", "The rest of the states lies in shells that aren't named, such as most elements' outer s, or in no orbital, as between the atoms. Most metals' empty p shells aren't projected on, so their neighbours' counts and shares take in part of that weight.", "The d shell of Pu is wide enough to take in part of the neighbours' states, so its weight in the filled states can be too high.", "These states are calculated without spin–orbit coupling, which would split Br 4p and Tl 6p.", "The remaining notes are on the crystal's structure and ground state.", "With spin–orbit coupling a gap in r²SCAN+U is usually too narrow, so it needn't be nearer the real one than the gap without.", "r²SCAN+U can choose the wrong magnetic order, or give one to a crystal that really has none."], "caution": "The crystal's structure or ground state is in some doubt; see the notes after the results.", "structure": {"cell": {"a": 7.538, "b": 7.937, "c": 13.147, "beta": 124.36}, "sites": [["Li", "2a", 0, 0, 0], ["Tl", "4e", 0.2226, 0.0761, 0.7465], ["Pu", "2d", 0.5, 0, 0.5], ["Br", "4e", 0.1433, 0.2035, 0.4544], ["Br", "4e", 0.2584, 0.6958, 0.4546], ["Br", "4e", 0.3369, 0.0167, 0.2434]], "relaxed_in": "r²SCAN+U (U = 1 eV on Pu)", "starting_structure": "a calculated one from the Alexandria database"}, "values": {"filled_shells": {"Tl 6s": {"electrons_per_atom": 2.0, "centre_eV": -3.68, "lower_mark_eV": -4.7, "upper_mark_eV": -0.8}, "Tl 6p": {"electrons_per_atom": 0.7, "centre_eV": null, "lower_mark_eV": null, "upper_mark_eV": -1.5}, "Pu 6d": {"electrons_per_atom": 1.9, "centre_eV": null, "lower_mark_eV": null, "upper_mark_eV": -1.6}, "Pu 5f": {"electrons_per_atom": 5.3, "centre_eV": -0.56, "lower_mark_eV": -1.9, "upper_mark_eV": 0.0}, "Br 4p": {"electrons_per_atom": 5.4, "centre_eV": -1.96, "lower_mark_eV": -3.2, "upper_mark_eV": -1.0}}, "shares_within_0.3_eV_of_the_valence_band_top_percent": {"Pu 5f": 84, "Br 4p": 14, "Tl 6s": 1, "the rest": 1}, "shares_within_0.3_eV_of_the_conduction_band_bottom_percent": {"Pu 5f": 92, "Br 4p": 6, "the rest": 1}, "shares_of_the_highest_filled_state_percent": {"Pu 5f": 97, "Br 4p": 1, "Tl 6s": 1}, "shares_of_the_lowest_empty_state_percent": {"Pu 5f": 92, "Br 4p": 5, "Tl 6p": 1, "the rest": 2}, "other_spins_edge_below_the_valence_band_top_eV": 0.56, "other_spins_edge_above_the_conduction_band_bottom_eV": 1.61, "top_and_bottom_have_opposite_spins": false}, "ground_state": {"method": "r²SCAN+U", "program": "dft", "energy_above_hull_meV_per_atom": 28, "magnetic_order": "ferromagnetic", "kind_of_order_is_decided_in_this_method": false}, "notes_on_the_results": {"notes": ["Part of Tl 6p lies far down, among the s bands, which pull its lower mark down to −14.1 eV, and can pull its centre too, which comes out at −3.87 eV, so neither is given as a value.", "Part of Pu 6d lies far down, among the s bands, which pull its lower mark down to −14.2 eV, and can pull its centre too, which comes out at −4.72 eV, so neither is given as a value.", "The remaining notes are on the crystal's structure and ground state.", "The ground state's moments on plutonium are the spins alone, without the orbital moments that spin–orbit coupling brings. The real moments on plutonium, and their order, may be quite different, or they may vanish.", "The magnetic order is undecided, since the lowest states are too close to rank with confidence. The spins lie 7.5 Å or more apart and hardly couple, so they would be paramagnetic at all but the lowest temperatures.", "The electrons with a U may settle in several states, and this is the lowest that a search found in this cell."]}, "run_times": {"this_property": ["r²SCAN+U single point with density of states (20 atoms, 48 k-points, 280-point k-mesh for the density of states, spin-polarised): 2.6 min on 16 vCPUs (Intel Xeon)."]}}